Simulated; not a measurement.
{"formula": "Ti", "space_group": "P6_3/mmc", "property": "a calculation that gave no result", "of": {"calculation": "a search for hops in a learned potential", "settings": {"ion": "Ti", "by": "interstitial"}}, "method": {"name": "a search for hops in a learned potential, for the crystal as relaxed in r²SCAN", "program": "UPET 0.3.1, and the DFT code"}, "notes": ["The remaining notes are on the crystal's structure and ground state.", "A real form can lie above another if it is made at high pressure or temperature. DFT can also misrank two forms, as r²SCAN puts rutile above anatase, and hcp Co above bcc."], "caution": "The crystal's structure or ground state is in some doubt; see the notes after the results.", "structure": {"cell": {"a": 2.936, "c": 4.638}, "sites": [["Ti", "2c", "1/3", "2/3", 0.25]], "relaxed_in": "r²SCAN", "starting_structure": "a measured one from the Crystallography Open Database"}, "ground_state": {"method": "r²SCAN", "program": "dft", "energy_above_hull_meV_per_atom": 22, "magnetic_order": "none"}, "notes_on_the_results": {"notes": ["No barrier is given for interstitial Ti in all three directions, since the search in the learned potential failed to reach the saddle of a hop that may decide the barrier, and a second search, in PET-OMat, gave no sound path either. So DFT had no sound path to calculate. The search ran in the learned potential PET-MAD, in a supercell of 48 atoms that repeats every 9.3 Å, with the crystal's lattice held. The interstitial and its saddles were then relaxed again in a cell of 288 atoms (17.6 Å), whose energies are given. The interstitial can rest in several forms. Form A is at (0.00, 0.00, 0.25), with 3 Ti at 2.23 Å. Form B, which is 0.50 eV higher, is a pair of Ti atoms 2.11 Å apart that share one Ti site. Energies are counted from the interstitial's lowest form. The interstitial's lowest hops are one from form A to form A, in which 2 atoms move together, by 1.70 and 1.68 Å, with its saddle at 0.26 eV; one from form B to form B, in which 3 atoms move together, by 2.53, 1.06 and 1.05 Å, at 0.58 eV; one from form A to form B, in which 2 atoms move together, by 1.98 and 1.06 Å, at 0.67 eV in the smaller cell. A saddle that is given only for the smaller cell couldn't be followed into the larger. Of 8 candidate hops, 3 were followed to a saddle. As the potential relaxes them, without DFT, the hops that it followed to a saddle cross the crystal in all three directions at 0.67 eV, which is at best an upper limit. That figure doesn't count as a value. Halfway along, and roughly relaxed by the potential in the smaller cell, one hop whose saddle wasn't reached lies at 0.52 eV. The search broke down there, so that is no result. Every barrier, place, length and energy here, but the perfect crystal's, comes from structures that the learned potential relaxed and DFT didn't. Fixed settings of the search for hops, unless a run says otherwise: BFGS relaxes the defect's forms to 0.015 eV/Å or for 150 steps, whichever comes first. A band starts with 5 to 9 images between its ends, and has springs of 1 eV/Å² and the improved tangent. FIRE moves it to 0.3 eV/Å or for 25 steps, and then, with its top image climbing and looser limits for the others, to 0.04 eV/Å or for 80 steps. A band that passes a resting place is split there. A top image that hasn't settled is then moved on its own, by BFGS. A hop is given up if its ends relax to other places, if over 0.12 eV/Å is left on its top image, or if an atom jumps over 2.2 Å between images. In a larger cell BFGS relaxes each form and saddle to 0.01 eV/Å or for 110 steps, with a saddle kept from moving along its band. Any band still running 120 minutes into the search is stopped, and so is any relaxation at 180 minutes. In the supercell the potential has 0.24 eV for the saddle that limits its own easiest path, and on the same structures, with no atom moved, a second potential, PET-OMat, has 0.35 eV.", "The remaining notes are on the crystal's structure and ground state.", "The crystal lies 22 meV per atom above another structure of this formula, one from the Materials Project in space group P6/mmm."]}, "run_times": {"this_calculation": ["The learned potential PET-MAD, relaxations and nudged elastic bands for an interstitial's hops (49 atoms, at least 3 paths, minima and saddles relaxed again with 289 atoms): 3.3 min on 16 vCPUs (AMD EPYC).", "The learned potential PET-OMat, relaxations and nudged elastic bands for an interstitial's hops (49 atoms, at least 4 paths, minima and saddles relaxed again with 289 atoms): 3.2 min on 16 vCPUs (AMD EPYC).", "Together these used 1.7 vCPU-hours."]}}